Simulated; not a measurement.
{"material": "amorphous Al₈₉Si₁₁ oxynitride with 50% N", "nominal_atomic_percent": {"Al": 39.66, "N": 27.72, "O": 27.72, "Si": 4.9}, "how_its_cells_were_made": "The learned potential PET-MAD-S 1.6 cooled 6 melts of about 101 atoms (starting temperature 3500 to 4200 K) at 77 to 93 K/ps, with its pressure corrected to DFT's, to 45% of their starting temperature, and then to 300 K in a few ps. VASP, in r²SCAN+rVV10 without spin, then relaxed each glass's atoms and volume at 0 K. Springs kept the hot anions from pairing. So fast a quench leaves more disorder than a real glass has, and the composition may really crystallise or unmix.", "cell": "Number 6 of 6. One cell's values scatter about the glass's.", "atoms_in_the_cell": {"Al": 40, "N": 28, "O": 28, "Si": 5}, "structure": {"method": "A learned potential's quench, last relaxed in r²SCAN+rVV10 by our DFT code.", "cubic_cell_side_angstrom": 10.241, "positions_angstrom": {"Al": [[3.67, 5.95, 0.35], [4.49, 5.43, 3.47], [7.88, 9.23, 2.46], [7.75, 6.22, 4.48], [3.05, 3.59, 5.34], [7.73, 0.96, 0.69], [2.98, 1.52, 7.62], [5.73, 2.14, 6.8], [9.36, 8.88, 5.91], [1.29, 0.63, 9.94], [4.39, 0.59, 5.27], [4.65, 6.39, 5.84], [6.76, 4.04, 5.29], [2.27, 3.37, 10.2], [3.75, 9.15, 10.12], [5.49, 3.92, 1.22], [7.5, 7.14, 7.27], [1.19, 0.72, 4.94], [2.9, 4.87, 7.82], [4.6, 1.53, 10.05], [9.98, 8.35, 1.2], [6.49, 6.66, 1.84], [1.45, 6.62, 9.58], [7.97, 5.5, 9.81], [8.32, 1.2, 4.78], [0.62, 7.87, 3.69], [8.97, 1.12, 7.89], [9.48, 2.87, 10.01], [0.27, 2.18, 2.4], [4.34, 7.4, 8.28], [7.02, 8.62, 9.82], [3.46, 2.32, 2.67], [9.6, 8.72, 8.65], [8.47, 4.24, 7.16], [1.49, 7.14, 6.6], [3.42, 8.43, 4.95], [6.66, 9.37, 6.08], [5.37, 9.74, 3.02], [8.39, 4.03, 2.16], [0.48, 5.26, 1.58]], "N": [[7.85, 8.62, 8.23], [9.62, 2.98, 7.84], [5.96, 5.54, 4.68], [6.65, 3.3, 2.45], [3.31, 7.6, 6.69], [1.95, 5.15, 0.42], [0.9, 2.26, 0.45], [2.24, 3.2, 8.27], [1.21, 3.8, 5.68], [7.31, 0.49, 3.24], [9.2, 4.61, 0.5], [9.93, 1.96, 4.36], [7.91, 7.75, 5.55], [3.11, 0.53, 9.3], [5.18, 9.16, 4.77], [4.36, 5.3, 8.9], [10.23, 4.07, 2.92], [3.94, 2.17, 6.14], [8.39, 0.22, 6.32], [6.74, 2.26, 5.06], [3.91, 2.88, 0.91], [8.63, 4.58, 5.29], [6.59, 3.85, 7.19], [4.94, 5.66, 1.69], [1.91, 1.23, 2.97], [4.75, 1.26, 3.4], [8.36, 9.43, 0.69], [3.03, 7.52, 9.77]], "O": [[6.55, 4.27, 9.94], [0.21, 8.25, 7.19], [6.32, 8.34, 2.33], [8.3, 5.74, 8.09], [3.79, 9.67, 1.64], [1.3, 1.35, 6.75], [1.17, 9.63, 1.09], [1.46, 5.93, 7.93], [5.06, 2.53, 8.63], [3.73, 6.76, 4.26], [2.77, 10.11, 5.34], [0.64, 6.95, 2.03], [0.81, 6.82, 5.04], [5.76, 6.95, 7.2], [5.98, 0.76, 0.53], [0.26, 9.47, 4.74], [10.24, 0.14, 8.82], [7.17, 6.9, 0.22], [7.85, 5.86, 2.71], [10.23, 7.58, 9.84], [9.32, 8.44, 2.9], [5.28, 8.6, 9.41], [8.17, 1.72, 9.38], [3.74, 4.89, 6.28], [3.52, 3.87, 3.64], [8.86, 2.14, 1.53], [5.62, 0.37, 6.86], [2.23, 8.65, 3.33]], "Si": [[10.08, 3.72, 4.61], [0.93, 2.95, 7.15], [6.32, 1.93, 3.42], [5.6, 4.12, 8.58], [2.29, 9.91, 2.32]]}}, "density": {"method": "The volume that VASP's r²SCAN+rVV10 gave after the learned potential's quench.", "known_error": "It was 4% from the measured density (root mean square) in 45 oxide glasses and dense films.", "g_per_cm3": 3.18}, "thermal_conductivity": {"method": "Calculated by the harmonic theory of Allen and Feldman, in r²SCAN+rVV10 without spin, by our plane-wave PAW DFT code. That relaxed the cell's atoms again at its volume, to 0.003 eV/Å, and found its force constants by perturbation theory, at 500 eV and Γ. They were interpolated to 4×4×4 wavevectors, with the long-ranged forces of the Born charges. A mode's diffusivity sums its couplings to the others by the heat flux, and we gave that sum's delta function a Gaussian's standard deviation of 1.6 meV, which is four spacings of the lower half of the modes. The modes have Bose–Einstein statistics, and the structure is frozen at every temperature. Anharmonicity, the long free paths of sound waves, any electrons' heat and a film's interfaces are left out.", "known_error": "It usually reads low, and it failed its check on films. For about 55 bulk oxide glasses at room temperature, it gave a median 0.8 of the measured value, and 0.65 to 1.1 for eight in ten. About a quarter of those were measured as diffusivities, which we multiplied by our own heat capacities. For 19 oxide and nitride films the median was 0.8 too, but that range was 0.5 to 1.6, and it predicted the changes between one laboratory's films no better than assuming none. In–Zn and In–Ga–Zn oxides read 0.45 to 0.75, and no oxide of Hf or Zr could be checked. Other temperatures are nearly unchecked, and the cold values can be much lower still, as Si₃N₄'s was at 100 K.", "cautions": ["Some of these results are doubtful; see the notes after them."], "at_300_k_w_per_m_k": 1.52, "along_x_y_and_z_at_300_k_w_per_m_k": [1.43, 1.54, 1.6], "by_temperature_w_per_m_k": {"100 K": 0.541, "150 K": 0.895, "200 K": 1.17, "250 K": 1.37, "300 K": 1.52, "400 K": 1.72, "500 K": 1.83, "600 K": 1.9}, "notes_on_the_results": {"cautions": ["In this cell, halving or doubling the Gaussian changes the value at 100 K by 14%."]}}, "dielectric_response": {"method": "Perturbation theory in r²SCAN+rVV10 by our DFT code, on a shifted 2×2×2 mesh, with the ions' part from the harmonic modes at Γ. One soft mode can dominate that part in a cell.", "known_error": "These weren't themselves checked against measurements. In 356 oxide cells both constants were a median 2% above those of a method in VASP, whose static constant erred by about 25% against measured oxides. That one was 1.6 to 1.8 times too high for five of nine films with much La or Zr, and only 0.4 to 0.6 of the four highest measured constants, those of Nb₂O₅, SrTa₂O₆, LaLuO₃ and a bismuth borate.", "electronic_dielectric_constant": 3.61, "static_dielectric_constant": 9.85, "mean_born_charges_e": {"Al": 2.72, "N": -2.38, "O": -2.05, "Si": 3.03}}, "run_times": ["r²SCAN+rVV10 relaxation, perturbation theory with a field and Allen–Feldman sums in our DFT code (101 atoms): 308 s on 16 vCPUs (AMD EPYC)."]}